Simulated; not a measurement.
{"formula": "Y2Si2O7", "space_group": "P2_1/m", "property": "point defect", "of": {"defect": "Al on Si's site", "site": ["Si", "2e", 0.1532, 0.25, 0.5732]}, "method": {"name": "r²SCAN supercell at one k-point, searched from several starting structures in PBEsol, corrected for its size, and set against HSE06's band edges", "program": "VASP 6.6.1, with our DFT code for the band edges and the permittivity, and pydefect 0.10.1 for the correction", "known_error": "Twenty-four acceptors' levels were 0.26 eV from measured ones on average, and mostly too deep, and localised holes were up to 0.8 eV too deep; formation energies were 0.5 eV off for Schottky and Frenkel pairs, nearly all in halides, and a like calculation of neutral oxygen vacancies was 0.8 eV off."}, "notes": ["The remaining notes are on the crystal's structure and ground state.", "A real form can lie above another if it is made at high pressure or temperature. DFT can also misrank two forms, as r²SCAN puts rutile above anatase, and hcp Co above bcc.", "The gap in r²SCAN is typically 20 to 30% too narrow, by our tests."], "caution": "Some of these results are doubtful; see the notes after them.", "values": {"host_band_gap_eV": 7.07, "stable_charges": [0, -1], "further_charges_may_be_stable": true, "transition_levels": [{"charges": "0/-1", "above_valence_band_eV": 1.62, "below_conduction_band_eV": 5.45, "kind": "hole localised at the defect"}], "formation_energy_with_fermi_level_at_valence_band_top_eV": {"+1": 2.67, "0": 2.02, "-1": 3.64}, "formation_energy_with_fermi_level_in_mid_gap_eV": 0.11, "growth_for_these_energies": {"favours_the_defect": "most", "chemical_potentials_from_elements_at_0_K_eV": {"Al": -6.66, "Si": -7.05}, "in_equilibrium_with": ["O₂ gas at 1000 K and 1 bar", "solid Y₂SiO₅ from the Materials Project", "solid Y₃Al₅O₁₂ from the Materials Project"]}, "unpaired_electrons": {"0": 1, "-1": 0}, "capture_of_a_carrier": {"charge_before": 0, "captures": "electron", "zero_phonon_line_eV": 5.45, "relaxation_energy_eV": 1.42, "mean_phonon_energy_meV": 55, "huang_rhys_factor": 26.1, "classical_barrier_to_nonradiative_capture_eV": 2.84, "emission_peak_if_radiative_eV": 4.03, "emission_width_at_300_K_eV": 0.74}}, "structure": {"cell": {"a": 5.039, "b": 8.074, "c": 7.342, "beta": 108.82}, "sites": [["Y", "4f", 0.2296, 0.0079, 0.2521], ["Si", "2e", 0.1532, 0.25, 0.5732], ["Si", "2e", 0.7131, 0.25, 0.1326], ["O", "2e", 0.4279, 0.25, 0.1856], ["O", "2e", 0.9288, 0.25, 0.6872], ["O", "2e", 0.9897, 0.25, 0.3354], ["O", "4f", 0.2173, 0.5847, 0.9663], ["O", "4f", 0.3305, 0.0805, 0.5934]], "relaxed_in": "r²SCAN", "starting_structure": "a calculated one from the Materials Project"}, "ground_state": {"method": "r²SCAN", "program": "our DFT code", "energy_above_hull_meV_per_atom": 6, "magnetic_order": "none"}, "notes_on_the_results": {"notes": ["Charges from +1 to −1 were calculated, in a supercell of 66 atoms whose images lie 9.5 Å apart. There, at one mean-value k-point, away from Γ, VASP relaxed 13 defect structures with PBEsol, and then, with r²SCAN, the best at each charge that the defect held. A relaxation stops, often at its first step in the second functional, once it is predicted to gain under 4 meV more in the first or 8 meV in the second, and that gain is counted. One that runs out of steps may have up to 50 meV left. The size correction (after Kumagai and Oba) uses a static permittivity of 8.8 to 10.1 by axis. Of two sites it is on the one that is lowest at a charge of −1, by 0.09 eV in PBEsol. Its other charges were started only there, and on another site its levels may differ.", "Aligned by the mean electrostatic potential, HSE06's valence-band top lies 0.82 eV below r²SCAN's, and its conduction-band bottom 0.27 eV above r²SCAN's, whose gap is 5.98 eV with the supercell's settings. Unless it is said below, a deep level stays put while those edges move, so its depth changes by that edge's shift.", "At the level (0/−1) the hole is localised on a single O (one with 1 Al and 2 Y neighbours). Its energy is taken from the orbital that it empties, in the distorted cell with that orbital filled, since r²SCAN would spread it out, and moves with the valence-band top from r²SCAN to HSE06. It isn't known whether the defect can turn positive, since no starting structure put a second hole into the first one's distortion.", "At a charge of −1, it has 4 O at 1.72 to 1.77 Å, where Si had 4 O at 1.61 to 1.67 Å. At a charge of 0 the defect has the localised hole. 80% of its orbital is on one O. The O's bond to Al, of 1.73 Å, lengthens by 0.06 Å, and its 2 bonds to Y, of 2.17 to 2.36 Å, lengthen by between 0.15 and 0.31 Å. The O moves 0.22 Å relative to those neighbours.", "At a charge of +1 it or the atoms near it can rearrange, but the best such structure that was found misses being stable by 0.65 eV where it comes nearest: it has 4 O at 1.66 to 1.77 Å, where Si had 4 O at 1.61 to 1.67 Å, and one O atom has moved 1.1 Å off its site, and two O have formed a bond of 1.56 Å.", "At a charge of 0 the defect can capture an electron from the conduction-band bottom, which frees 5.45 eV. The atoms then move, by 3.2 amu^½ Å in mass-weighted distance, and give 1.42 eV to phonons, so the emission peaks at 4.03 eV. Of that relaxation, 0.48 eV is the correction for the cell's size, mostly for the ions' polarisation beyond it. The motion and its forces are only those within the cell. By the forces that set off that motion, the phonons' mean energy is 55 meV, and so the Huang–Rhys factor is 26. That makes the band 0.66 eV wide at half its height in the cold, and 0.74 eV at 300 K. The two states' parabolas cross 2.8 eV up, which is the classical barrier to capture without light. Any error in HSE06's gap passes into these energies. Stiff modes rule the phonons' mean energy, so the Huang–Rhys factor is a lower bound. The electron is taken from its band's edge, though by this method it first traps itself in this crystal, by 0.76 eV, which would lower the zero-phonon line by as much. In our tests in GaN, this method's emission peaks were 0.15 to 0.9 eV too low.", "By this method a hole also traps itself in the perfect crystal, by 1.05 eV, so no more than the rest of its depth binds it to the defect.", "O₂ is taken as no richer than at 1000 K and 1 bar, and all else is at 0 K. With the Fermi level less than 3.43 eV below the conduction-band bottom its energy is below zero, so it would form until it had pushed the Fermi level back.", "Only the nearest neighbours are listed, so longer bonds may be left out. HSE06 often makes so wide a gap too narrow, by a few tenths of an eV or, in the widest, by over 2 eV, so levels may lie further from one edge or both than is given, and one just inside the true gap may be missed. The edges' error also passes into the formation energies of charged states, and of those with a shallow or localised carrier.", "The remaining notes are on the crystal's structure and ground state.", "The crystal lies 6 meV per atom above another structure of this formula, a measured one (COD 2013549) in space group C2/m."]}, "run_times": {"this_property": ["Our DFT code, r²SCAN single point (22 atoms, 36 k-points): 6 s on 4 vCPUs (AMD EPYC 9R45).", "Our DFT code, HSE06 single point with band energies (22 atoms, 24 k-points, bands at 1 k-point): 43 s on 16 vCPUs (AMD EPYC).", "Our DFT code, r²SCAN single point with band energies (22 atoms, 72 k-points, bands at 4 k-points): 31 s on 4 vCPUs (Intel Xeon Platinum 8259CL).", "Our DFT code, r²SCAN DFPT Γ-point phonons, permittivity and Born charges with their ground state (22 atoms, 36 k-points, further k-points of its own for the field's response): 3.3 min on 4 vCPUs (Intel Xeon Platinum 8259CL).", "pydefect, finite-size charge corrections, 17 runs: 2 to 4 s each on 4 vCPUs (AMD EPYC), summing to 49 s.", "Its runs, timed or not, include those on the perfect crystal, and any on an element, but not those behind its hull of competing phases."]}}